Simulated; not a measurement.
{"formula": "Ca2CuAuN", "space_group": "P2_1/m", "property": "electric field gradients and quadrupole couplings", "method": {"name": "r²SCAN", "program": "dft", "known_error": "These runs use's own PAW data, which differ from the ground state's."}, "notes": ["The gradients are for atoms at rest. Vzz is the tensor's principal value of largest size. A coupling is the size of eQVzz/h, for the isotope's tabulated quadrupole moment Q (Stone, IAEA, INDC(NDS)-0833, 2021). A site's number counts its element's sites in the structure's order.", "Spin–orbit coupling is left out, which can move the gradients at and beside Au. In our tests it moved some heavy elements' by next to nothing, and Bi's in Bi₂Se₃ by over half."], "caution": "Some of these results are doubtful; see the notes after them.", "structure": {"cell": {"a": 6.781, "b": 3.745, "c": 8.115, "beta": 108.14}, "sites": [["Ca", "2e", 0.1829, 0.25, 0.3695], ["Ca", "2e", 0.1903, 0.25, 0.9669], ["Cu", "2e", 0.5419, 0.25, 0.7556], ["Au", "2e", 0.7126, 0.25, 0.3083], ["N", "2e", 0.8291, 0.25, 0.832]], "relaxed_in": "r²SCAN", "starting_structure": "a calculated one from the Alexandria database"}, "values": {"sites": {"Ca1": {"Vzz_1e21_V_per_m2": 3.9, "asymmetry": 0.05, "isotope": "43Ca", "quadrupole_coupling_size_MHz": 3.84, "highest_NQR_line_MHz": 0.823}, "Ca2": {"Vzz_1e21_V_per_m2": -0.35, "asymmetry": 0.08, "isotope": "43Ca", "quadrupole_coupling_size_MHz": 0.341, "highest_NQR_line_MHz": 0.073}, "Cu": {"Vzz_1e21_V_per_m2": -7.67, "asymmetry": 0.54, "isotope": "63Cu", "quadrupole_coupling_size_MHz": 40.8, "highest_NQR_line_MHz": 21.4}, "Au": {"Vzz_1e21_V_per_m2": -31.7, "asymmetry": 0.45, "Vzz_axis": "along b", "isotope": "197Au", "quadrupole_coupling_size_MHz": 419, "highest_NQR_line_MHz": 217}, "N": {"Vzz_1e21_V_per_m2": 2.44, "asymmetry": 0.3, "isotope": "14N", "quadrupole_coupling_size_MHz": 1.2, "highest_NQR_line_MHz": 0.995}}}, "ground_state": {"method": "r²SCAN", "program": "dft", "energy_above_hull_meV_per_atom": 86, "magnetic_order": "none"}, "notes_on_the_results": {"notes": ["By Löwdin's projections in the DFT code, Au's d orbitals hold 9.74 electrons, and dxy + dx²−y² − (dxz + dyz)/2 − dz² is +0.02, with z along the axis of Vzz. These counts move charge from anions to cations, so they compare only between sites with like neighbours, and to about 0.03 electron. A positive imbalance makes Vzz more positive, but uneven p orbitals, which aren't counted, often outweigh it.", "The gradient at Au is less sure than the known error says. Those of linear gold(I) were 11 to 38% too small, and those of square-planar gold(III) up to 1.9 mm/s off, most of all where the measured one is near zero.", "At Ca1, Ca2, Cu and N, a coarser mesh of k-points may change the gradient by up to a quarter, or by 0.04 × 10²¹ V/m² where it is small."]}, "run_times": {"this_property": ["r²SCAN single point with electric field gradients (10 atoms, 2,080 k-points): 49 s on 16 vCPUs (Intel Xeon).", "r²SCAN single point with electric field gradients on a coarser k-mesh as a check (10 atoms, 960 k-points): 3.1 min on 4 vCPUs (Intel Xeon).", "r²SCAN single point (10 atoms, 432 k-points): 31 s on 16 vCPUs (Intel Xeon).", "Together these used 34 vCPU-minutes."]}}